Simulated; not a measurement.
{"formula": "La3Ir4Ga2", "space_group": "C2/m", "property": "Mössbauer parameters", "of": {"nucleus": "193Ir"}, "method": {"name": "r²SCAN", "program": "dft", "known_error": "These runs use's own PAW data, which differ from the ground state's."}, "notes": ["Spin–orbit coupling is left out, which can move the gradients at and beside Ir. In our tests it moved some heavy elements' by next to nothing, and Bi's in Bi₂Se₃ by over half.", "Where the asymmetry is near 1, the signs and Vzz's axis say little."], "structure": {"cell": {"a": 10.581, "b": 4.238, "c": 8.746, "beta": 99.03}, "sites": [["La", "2a", 0, 0, 0], ["La", "4i", 0.3799, 0, 0.6208], ["Ir", "4i", 0.0925, 0, 0.6343], ["Ir", "4i", 0.2783, 0, 0.911], ["Ga", "4i", 0.3179, 0, 0.215]], "relaxed_in": "r²SCAN", "starting_structure": "a calculated one from the Open Quantum Materials Database"}, "values": {"sites": {"Ir1": {"isomer_shift_mm_per_s": 1.17, "quadrupole_splitting_mm_per_s": -5.41, "Vzz_1e21_V_per_m2": -31.0, "asymmetry": 0.92, "Vzz_axis": "towards a neighbouring Ir"}, "Ir2": {"isomer_shift_mm_per_s": 0.64, "quadrupole_splitting_mm_per_s": 3.6, "Vzz_1e21_V_per_m2": 23.3, "asymmetry": 0.0, "Vzz_axis": "at 78° to its shortest bond (to Ga)"}}, "mean_isomer_shift_mm_per_s": 0.91}, "ground_state": {"method": "r²SCAN", "program": "dft", "energy_above_hull_meV_per_atom": 78, "magnetic_order": "none"}, "notes_on_the_results": {"notes": ["The parameters are for atoms at rest. Velocities are for the γ ray of 73 keV. The splitting has the sign of eQVzz, for the ground level's tabulated quadrupole moment Q of +751 mb (Stone, IAEA, INDC(NDS)-0833, 2021). A site's number counts its element's sites in the structure's order.", "By Löwdin's projections in the DFT code, Ir1's d orbitals hold 8.12 electrons, and dxy + dx²−y² − (dxz + dyz)/2 − dz² is +0.13, with z along the axis of Vzz; Ir2's d orbitals hold 8.11 electrons, and dxy + dx²−y² − (dxz + dyz)/2 − dz² is −0.11, with z along the axis of Vzz. These counts move charge from anions to cations, so they compare only between sites with like neighbours, and to about 0.03 electron. A positive imbalance makes Vzz more positive, but uneven p orbitals, which aren't counted, often outweigh it.", "The isomer shift is against Ir metal, from the density at the nucleus by a straight line that is fitted to the measured shifts of 7 sites. So few sites make the known error itself unsure, and five of them are complex ions, which we calculated in salts of our own choice."]}, "run_times": {"this_property": ["r²SCAN single point with electric field gradients (9 atoms, 2,240 k-points): 54 s on 16 vCPUs (Intel Xeon).", "r²SCAN single point with electric field gradients on a coarser k-mesh as a check (9 atoms, 1,080 k-points): 77 s on 4 vCPUs (Intel Xeon).", "r²SCAN single point (9 atoms, 480 k-points): 28 s on 16 vCPUs (Intel Xeon).", "Together these used 27 vCPU-minutes."]}}